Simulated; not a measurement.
{"formula": "Cs2LiLuAs2", "space_group": "Ibam", "property": "electric field gradients and quadrupole couplings", "method": {"name": "r²SCAN+rVV10", "program": "dft", "known_error": "In our tests on 74 crystals, 83 quadrupole couplings of various elements lay typically 10% from the measured ones, and within 25% four times in five, though small ones can be far off."}, "notes": ["The gradients are for atoms at rest. Vzz is the tensor's principal value of largest size. A coupling is the size of eQVzz/h, for the isotope's tabulated quadrupole moment Q (Stone, IAEA, INDC(NDS)-0833, 2021).", "Spin–orbit coupling is left out, which can move the gradients at and beside Lu. In our tests it moved some heavy elements' by next to nothing, and Bi's in Bi₂Se₃ by over half.", "The remaining notes are on the crystal's structure and ground state.", "The gap in r²SCAN+rVV10 is typically 20 to 30% too narrow, by our tests."], "values": {"sites": {"Cs": {"Vzz_1e21_V_per_m2": -3.16, "asymmetry": 0.16, "isotope": "133Cs", "quadrupole_coupling_size_MHz": 0.262, "highest_NQR_line_MHz": 0.056}, "Li": {"Vzz_1e21_V_per_m2": 0.097, "asymmetry": 0.39, "isotope": "7Li", "quadrupole_coupling_size_MHz": 0.094, "highest_NQR_line_MHz": 0.048}, "Lu": {"Vzz_1e21_V_per_m2": 15.4, "asymmetry": 0.78, "isotope": "175Lu", "quadrupole_coupling_size_MHz": 1297, "highest_NQR_line_MHz": 260}, "As": {"Vzz_1e21_V_per_m2": 7.9, "asymmetry": 0.36, "Vzz_axis": "at 89° to its shortest bond (to Lu)", "isotope": "75As", "quadrupole_coupling_size_MHz": 59.4, "highest_NQR_line_MHz": 30.3}}}, "structure": {"cell": {"a": 6.831, "b": 16.35, "c": 6.894}, "sites": [["Cs", "8j", 0.212, 0.182, 0], ["Li", "4a", 0, 0, 0.25], ["Lu", "4b", 0.5, 0, 0.25], ["As", "8j", 0.2388, 0.4149, 0]], "relaxed_in": "r²SCAN+rVV10", "starting_structure": "a guess, made by putting other elements into another crystal's structure, and relaxing or resizing it with learned potentials"}, "ground_state": {"method": "r²SCAN+rVV10", "program": "dft", "energy_above_hull_meV_per_atom": 0, "magnetic_order": "none"}, "notes_on_the_results": {"notes": ["By Löwdin's projections, As's p orbital along the axis of Vzz holds 1.35 electrons, and the two across it 1.39 each on average. These counts move charge from anions to cations, so they compare only between sites with like neighbours, and to about 0.03 electron. In our tests an imbalance of under 0.2 electron followed the gradient poorly."]}, "run_times": {"this_property": ["r²SCAN+rVV10 single point with electric field gradients (12 atoms, 120 k-points): 22 s on 4 vCPUs (AMD EPYC).", "r²SCAN+rVV10 single point (12 atoms, 120 k-points): 28 s on 4 vCPUs (AMD EPYC).", "Together these used 3.3 vCPU-minutes."]}}